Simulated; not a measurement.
{"material": "amorphous Si₆₃Zn₂₅Al₁₂ oxide", "nominal_atomic_percent": {"Al": 4.46, "O": 62.83, "Si": 23.42, "Zn": 9.29}, "how_its_cells_were_made": "The learned potential PET-MAD-S 1.6 cooled 6 melts of about 99 atoms (starting temperature 3900 to 4500 K) at 86 to 98 K/ps, with its pressure corrected to DFT's, to 45% of their starting temperature, and then to 300 K in a few ps. VASP, in r²SCAN+rVV10 without spin, then relaxed each glass's atoms and volume at 0 K. Springs kept the hot anions from pairing. So fast a quench leaves more disorder than a real glass has, and the composition may really crystallise or unmix.", "cell": "Number 6 of 6. One cell's values scatter about the glass's.", "atoms_in_the_cell": {"Al": 4, "O": 61, "Si": 23, "Zn": 9}, "structure": {"method": "A learned potential's quench, last relaxed in r²SCAN+rVV10 by our DFT code.", "cubic_cell_side_angstrom": 11.1, "positions_angstrom": {"Al": [[9.46, 3.7, 1.5], [4.08, 4.46, 7.82], [1.48, 7.73, 3.84], [4.76, 0.34, 0.69]], "O": [[1.07, 0.89, 2.9], [9.57, 5.55, 9.36], [4.71, 6.72, 5.51], [0.56, 7.81, 5.38], [6.28, 2.05, 8.49], [2.5, 8.32, 10.73], [7.42, 1.57, 3.56], [3.51, 4.92, 1.4], [5.49, 2.9, 10.86], [0.89, 6.22, 10.09], [1.0, 8.69, 7.98], [1.51, 10.91, 6.39], [10.38, 9.46, 9.75], [3.21, 5.73, 8.89], [5.26, 5.87, 3.16], [6.03, 8.22, 3.85], [1.49, 2.09, 0.55], [3.16, 4.65, 6.34], [2.72, 7.29, 6.63], [5.45, 11.01, 3.56], [8.67, 9.46, 0.68], [4.0, 1.42, 1.97], [2.78, 8.04, 2.42], [7.09, 5.97, 5.2], [4.39, 0.77, 10.16], [3.82, 9.62, 5.62], [9.17, 2.92, 9.09], [6.22, 4.97, 1.02], [10.66, 4.22, 0.25], [9.38, 5.13, 2.51], [6.49, 8.72, 6.71], [0.42, 6.77, 2.73], [6.16, 10.69, 8.23], [1.22, 3.89, 8.85], [5.14, 8.28, 8.8], [7.15, 3.41, 5.49], [1.67, 3.41, 2.71], [5.06, 2.42, 4.23], [1.63, 9.7, 3.97], [8.48, 0.91, 7.54], [8.01, 3.14, 0.76], [10.94, 1.08, 8.79], [5.69, 4.85, 7.26], [7.77, 8.99, 9.3], [8.29, 4.79, 7.31], [3.1, 0.71, 4.47], [6.43, 0.37, 1.21], [6.41, 0.93, 5.97], [7.2, 4.53, 9.74], [8.69, 0.34, 10.02], [9.03, 7.78, 2.72], [2.44, 6.23, 4.25], [3.91, 3.0, 8.72], [4.1, 9.84, 1.14], [7.84, 10.12, 3.05], [1.4, 9.95, 1.3], [10.07, 6.8, 0.57], [10.29, 2.34, 2.11], [4.86, 7.14, 0.81], [0.76, 6.11, 7.54], [10.38, 9.99, 2.74]], "Si": [[3.22, 6.05, 5.63], [6.9, 0.27, 2.72], [10.54, 5.64, 10.64], [9.33, 1.32, 8.88], [1.09, 7.55, 6.85], [8.55, 4.41, 8.85], [6.85, 0.87, 7.55], [9.97, 6.57, 2.2], [6.48, 9.1, 8.3], [2.68, 8.99, 1.09], [4.29, 1.16, 3.55], [0.76, 2.24, 2.05], [0.8, 10.46, 2.72], [9.0, 9.32, 2.25], [4.98, 2.12, 9.5], [6.79, 3.84, 0.04], [8.89, 9.81, 10.2], [1.56, 5.41, 8.78], [6.55, 2.13, 4.82], [5.9, 6.69, 4.4], [2.51, 10.51, 5.26], [6.99, 4.79, 6.35], [4.93, 5.7, 1.57]], "Zn": [[0.73, 8.29, 9.91], [0.52, 10.58, 7.94], [5.81, 9.73, 5.17], [3.14, 3.05, 1.22], [4.92, 8.44, 2.32], [0.74, 2.49, 9.94], [4.05, 7.27, 10.07], [1.87, 5.27, 2.63], [4.36, 8.3, 6.99]]}}, "density": {"method": "The volume that VASP's r²SCAN+rVV10 gave after the learned potential's quench.", "known_error": "It was 4% from the measured density (root mean square) in 45 oxide glasses and dense films.", "g_per_cm3": 2.81}, "thermal_conductivity": {"method": "Calculated by the harmonic theory of Allen and Feldman, in r²SCAN+rVV10 without spin, by our plane-wave PAW DFT code. That relaxed the cell's atoms again at its volume, to 0.003 eV/Å, and found its force constants by perturbation theory, at 500 eV and Γ. They were interpolated to 4×4×4 wavevectors, with the long-ranged forces of the Born charges. A mode's diffusivity sums its couplings to the others by the heat flux, and we gave that sum's delta function a Gaussian's standard deviation of 1.5 meV, which is four spacings of the lower half of the modes. The modes have Bose–Einstein statistics, and the structure is frozen at every temperature. Anharmonicity, the long free paths of sound waves, any electrons' heat and a film's interfaces are left out.", "known_error": "It usually reads low, and it failed its check on films. For about 55 bulk oxide glasses at room temperature, it gave a median 0.8 of the measured value, and 0.65 to 1.1 for eight in ten. About a quarter of those were measured as diffusivities, which we multiplied by our own heat capacities. For 19 oxide and nitride films the median was 0.8 too, but that range was 0.5 to 1.6, and it predicted the changes between one laboratory's films no better than assuming none. In–Zn and In–Ga–Zn oxides read 0.45 to 0.75, and no oxide of Hf or Zr could be checked. Other temperatures are nearly unchecked, and the cold values can be much lower still, as Si₃N₄'s was at 100 K.", "at_300_k_w_per_m_k": 0.729, "along_x_y_and_z_at_300_k_w_per_m_k": [0.73, 0.655, 0.803], "by_temperature_w_per_m_k": {"100 K": 0.387, "150 K": 0.522, "200 K": 0.615, "250 K": 0.68, "300 K": 0.729, "400 K": 0.796, "500 K": 0.838, "600 K": 0.865}}, "dielectric_response": {"method": "Perturbation theory in r²SCAN+rVV10 by our DFT code, on a shifted 2×2×2 mesh, with the ions' part from the harmonic modes at Γ. One soft mode can dominate that part in a cell.", "known_error": "These weren't themselves checked against measurements. In 356 oxide cells both constants were a median 2% above those of a method in VASP, whose static constant erred by about 25% against measured oxides. That one was 1.6 to 1.8 times too high for five of nine films with much La or Zr, and only 0.4 to 0.6 of the four highest measured constants, those of Nb₂O₅, SrTa₂O₆, LaLuO₃ and a bismuth borate.", "electronic_dielectric_constant": 2.4, "static_dielectric_constant": 5.31, "mean_born_charges_e": {"Al": 2.67, "O": -1.65, "Si": 3.12, "Zn": 2.03}}, "run_times": ["r²SCAN+rVV10 relaxation, perturbation theory with a field and Allen–Feldman sums in our DFT code (97 atoms): 482 s on 16 vCPUs (AMD EPYC)."]}